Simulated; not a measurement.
{"formula": "MgPd4PtSb", "space_group": "P4/mmm", "property": "Mössbauer parameters", "of": {"nucleus": "121Sb"}, "method": {"name": "r²SCAN", "program": "dft", "known_error": "In our tests its isomer shifts missed 16 measured ones by 0.5 mm/s on average, and its quadrupole couplings missed 83 measured ones of various elements, three of them Sb's, by 10% in the median."}, "notes": ["The parameters are for atoms at rest. Velocities are for the γ ray of 37.13 keV. The coupling is eQVzz, for the ground level's tabulated quadrupole moment Q of −543 mb (Stone, IAEA, INDC(NDS)-0833, 2021).", "The isomer shift is against InSb, from the density at the nucleus by a straight line that is fitted to the measured shifts of 16 sites. In our tests that line put InSb itself at +0.47 mm/s, and not at zero. How well it ranks similar crystals hasn't been tested.", "Spin–orbit coupling is left out, which can move the gradients at and beside Pt and Sb. In our tests it moved some heavy elements' by next to nothing, and Bi's in Bi₂Se₃ by over half."], "structure": {"cell": {"a": 4.004, "c": 7.364}, "sites": [["Mg", "1a", 0, 0, 0], ["Pd", "4i", 0, 0.5, 0.2649], ["Pt", "1c", 0.5, 0.5, 0], ["Sb", "1d", 0.5, 0.5, 0.5]], "relaxed_in": "r²SCAN", "starting_structure": "a calculated one from the Open Quantum Materials Database"}, "values": {"sites": {"Sb": {"isomer_shift_mm_per_s": 1.74, "quadrupole_coupling_mm_per_s": 1.25, "Vzz_1e21_V_per_m2": -2.85, "asymmetry": 0, "Vzz_axis": "along c"}}}, "ground_state": {"method": "r²SCAN", "program": "dft", "energy_above_hull_meV_per_atom": 12, "magnetic_order": "none"}, "notes_on_the_results": {"notes": ["By Löwdin's projections, Sb's valence shell holds 1.54 s and 3.32 p electrons, of which the p orbital along the axis of Vzz holds 1.13 electrons, and the two across it 1.10 each on average. These counts move charge from anions to cations, so they compare only between sites with like neighbours, and to about 0.03 electron. In our tests an imbalance of under 0.2 electron followed the gradient poorly. In a few test crystals an s electron was worth about −19 mm/s of shift, and a p electron +1."]}, "run_times": {"this_property": ["r²SCAN single point with electric field gradients (7 atoms, 3,200 k-points): 12 s on 16 vCPUs (AMD EPYC).", "r²SCAN single point with electric field gradients (7 atoms, 1,452 k-points): 29 s on 4 vCPUs (AMD EPYC).", "r²SCAN single point (7 atoms, 720 k-points): 18 s on 4 vCPUs (AMD EPYC).", "Together these used 6.3 vCPU-minutes."]}}